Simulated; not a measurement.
{"formula": "PtTe5", "space_group": "P2/m", "property": "optical response and colour of a metal", "method": {"name": "r²SCAN+rVV10", "program": "dft", "known_error": "In our tests on 21 metals, its reflectance near 633 nm missed the measured one by 4 percentage points in the median, but by 19 to 28 in copper, TiN and AuAl₂, and in an earlier test by 38 in VN."}, "notes": ["The spectrum is that of independent particles, without local fields or spin–orbit coupling. The free electrons' damping isn't calculated, but taken as 0.1 eV. The transitions between bands are smeared by 0.1 eV, and their lifetimes, which would smooth peaks and dips, are left out.", "A reflectance is a flat surface's at normal incidence, and the colour is that of its mirror reflection in daylight. They and ε are means over polarisations. The film is free-standing and has that mean ε, and the sunlight is AM1.5G. The sphere is far smaller than the wavelength, and a value for a range is a mean over photon energy.", "The lowest plasmon is taken as the first energy at which ε₁ rises through zero with an ε₂ under 2, or under 5 if that zero is sharp. The strongest peak of energy loss can lie far higher. Over 8 eV ε₁ often grazes zero, so the plasmon can be many eV wide, and another zero could have counted. Its energy hasn't been tested against measurement."], "values": {"unscreened_plasma_energy_of_free_electrons_eV": 2.85, "least_unscreened_plasma_energy_over_polarisations_eV": 1.46, "polarisation_of_plasmon_and_onset": "in the direction in which the crystal conducts best", "lowest_plasmon_eV": 17.92, "interband_onset_eV": null, "reflectance_percent": {"450 nm": 67, "550 nm": 67, "633 nm": 70, "650 nm": 71}, "permittivity_at_633_nm": {"ε1": -15, "ε2": 28}, "interband_ε2": {"0.5 eV": 38, "0.75 eV": 49, "1 eV": 56, "1.25 eV": 63, "1.5 eV": 54, "2 eV": 27, "3 eV": 11, "5 eV": 4.4}, "plasmonic_quality_−ε1/ε2_at_633_nm": 0.53, "colour_CIELAB": {"L*": 86, "a*": 2, "b*": 1, "C*": 2}, "sunlight_absorbed_by_an_opaque_piece_percent": 33, "daylight_through_a_10_nm_film_percent": 17, "width_of_hyperbolic_range_eV": 0.0, "absorption_of_a_small_sphere_in_water_um2_per_um3": {"400 to 700 nm": 12, "700 to 1350 nm": 2.1}, "mean_interband_ε2_from_800_to_2500_nm": 55}, "structure": {"cell": {"a": 5.139, "b": 4.115, "c": 8.27, "beta": 91.21}, "sites": [["Pt", "1a", 0, 0, 0], ["Te", "1f", 0, 0.5, 0.5], ["Te", "2m", 0.2623, 0, 0.288], ["Te", "2n", 0.2905, 0.5, 0.8847]], "relaxed_in": "r²SCAN+rVV10", "starting_structure": "a calculated one from the Alexandria database"}, "ground_state": {"method": "r²SCAN+rVV10", "program": "dft", "energy_above_hull_meV_per_atom": 39, "magnetic_order": "none"}, "notes_on_the_results": {"notes": ["The free electrons' plasma energy is 2.85 eV (3.4 along b, 3.3 at 38° from a and 1.5 at 39° from c). The plasmon is given for light polarised in the direction in which the crystal conducts best. That polarisation's ε₁ first rises through zero at 0.35 eV, but with an ε₂ of 78 that is too damped to count as a plasmon. The lowest zero that is sharp, or has little loss, is the plasmon at 17.92 eV.", "Up to 8 eV, the mean ε₂ of the transitions between bands has local peaks of 63 at 1.2 eV and 5.3 at 7.0 eV. For light polarised in the direction in which the crystal conducts best, the ε₂ of the transitions between bands is already over 1 at 0.3 eV, the lowest energy that is looked at, so no onset is given. A clear window, in which it stays under 1 just above the plasmon, is looked for only where the plasmon lies under 5 eV.", "At 633 nm, by axis, ε is −26 + 33i at 37° from a, −20 + 23i along b and 0.52 + 29i at 38° from c. Depending on the polarisation, the reflectance runs from 60 to 76%, a contrast of 16 points.", "The absorption of a small sphere of it in water has no strong, clear peak between 0.5 and 5 eV, but rises to 119 μm² per μm³ by 5 eV. The sphere's plasmon needs ε₁ near −3.5 and a small ε₂.", "From 1.18 eV to 2.60 eV, ε₁ is negative for one polarisation and positive for another, and that is the widest of several such stretches. But to count as hyperbolic it has to be larger in size than ε₂ in both, and no such range is 0.05 eV wide. Within that stretch it comes nearest at 1.56 eV, where ε is −30 + 48i along b and 25 + 39i at 36° from c."]}, "run_times": {"this_property": ["r²SCAN+rVV10 single point with independent-particle optics (6 atoms, 336 k-points, 53 empty bands): 49 min on 4 vCPUs (AMD EPYC)."]}}